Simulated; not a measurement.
{"formula": "Bi2Ti4O11", "space_group": "C2/c", "property": "point defect", "of": {"defect": "Ti on Bi's site"}, "method": {"name": "HSE06 supercell at one k-point, with the atoms held where r²SCAN left them after a search in PBEsol, and corrected for its size", "program": "VASP 6.6.1, with our DFT code for the band gap and the permittivities, and pydefect 0.10.1 for the correction"}, "notes": ["Charges from +1 to −1 were calculated, in a supercell of 102 atoms whose images lie 9.3 Å apart. There, at one mean-value k-point, away from Γ, VASP relaxed twelve defect structures with PBEsol, and then, with r²SCAN, the best at each charge that the defect held. A relaxation stops, often at its first step in the second functional, once it is predicted to gain under 4 meV more in the first or 8 meV in the second, and that gain is counted. One that runs out of steps may have up to 50 meV left. The size correction (after Kumagai and Oba) uses a static permittivity of 28 to 72 by axis.", "Only the nearest neighbours are listed, so longer bonds may be left out.", "In such a compound of Bi and Ti, HSE06's gap may be too wide as well as too narrow, and the levels' depths err with it."], "caution": "Some of these results are doubtful; see the notes after them.", "structure": {"cell": {"a": 14.673, "b": 3.805, "c": 15, "beta": 93.01}, "sites": [["Bi", "8f", 0.1788, 0.1717, 0.3197], ["Ti", "8f", 0.0522, 0.2508, 0.6403], ["Ti", "8f", 0.1464, 0.26, 0.0171], ["O", "4e", 0, 0.7718, 0.25], ["O", "8f", 0.054, 0.2496, 0.9254], ["O", "8f", 0.0786, 0.2519, 0.1285], ["O", "8f", 0.1376, 0.2469, 0.5345], ["O", "8f", 0.1839, 0.259, 0.7228], ["O", "8f", 0.2308, 0.2335, 0.9171]], "relaxed_in": "r²SCAN", "starting_structure": "a measured one from the Crystallography Open Database"}, "values": {"host_band_gap_eV": 3.6, "stable_charges": [1, 0], "further_charges_may_be_stable": true, "transition_levels": [{"charges": "+1/0", "above_valence_band_eV": 2.9, "below_conduction_band_eV": 0.7}]}, "ground_state": {"method": "r²SCAN", "program": "our DFT code", "energy_above_hull_meV_per_atom": 0, "magnetic_order": "none"}, "notes_on_the_results": {"notes": ["VASP then ran HSE06 on four of the defect's structures and on the perfect cell, with the atoms held. Those are the states that were stable in r²SCAN or might become so, with any other spin that lay lowest in PBEsol but that neither of the two could hold, and the hybrid hasn't tested any other charge. The valence-band top is the perfect cell's highest level, moved by r²SCAN's step from its k-point to the true top, and the gap of 3.6 eV is HSE06's by our DFT code. These values leave out spin–orbit coupling, which hardly changes the ground state's gap.", "As the Fermi level rises through the gap, the defect's charge goes from +1 to 0. (+1/0) lies 2.90 eV above the valence-band top and 0.70 eV below the conduction-band bottom. No negative state was found to be stable in the gap (but no starting structure put a second electron into the first one's distortion).", "Counting from the valence-band top, the study from r²SCAN's energies, in the same gap, has (+1/0) at 2.94 eV. That study's energy at a charge of 0 isn't plain r²SCAN's, whose self-interaction tends to spread a carrier. The trapped electron's energy is taken from its orbital, as calculated in the same structure without that carrier.", "At a charge of +1, it has 4 O at 1.78 to 1.91 Å, where Bi had 4 O at 2.16 to 2.61 Å (of which 2 O are now 3.16 to 3.24 Å away), and lies 1.3 Å off the site. At a charge of 0, with one unpaired electron and 94% of the atoms' spin on one Ti, it has 4 O at 1.90 to 2.04 Å, where Bi had 4 O at 2.16 to 2.61 Å (of which 2 O are now 3.07 Å away), and lies 1.1 Å off the site.", "At a charge of −1, HSE06 leaves a force of 0.7 eV/Å, net of any in the perfect cell, on an atom of a localised state that misses being stable by 0.47 eV, so that state might gain up to some tenths of an eV by relaxing. With self-interaction taken out, the study in r²SCAN traps an electron 0.66 eV from the conduction-band bottom, at a charge of 0. Methods can differ by half an eV or more on such a carrier, even on one structure.", "Where Ti has a partly filled d or f shell, its levels are less sure, since its structures and spins come from semilocal functionals, and a hybrid too can misplace such a shell. At a charge of −1 the extra electrons spread widely from each of the search's usual starting structures that settled in PBEsol, whose conduction band lies too low. So four distorted starting structures were relaxed again at a k-point where that band lies 0.05 eV higher. The lowest structure that kept those electrons localised was relaxed in r²SCAN at the usual k-point, and kept them there too.", "The remaining notes are on the crystal's structure and ground state.", "Without spin–orbit coupling, a wide gap in r²SCAN of an oxide of Bi is typically within about 10% of the measured edge of absorption."], "on_the_method": {"known_error": "This sort of defect wasn't checked systematically, but donors' levels deeper than 0.1 eV were 0.3 eV from measured ones on average, and anion vacancies' 0.5 eV."}}, "run_times": {"this_property": ["Our DFT code, r²SCAN single point (34 atoms, 24 k-points): 19 s on 4 vCPUs (AMD EPYC).", "Our DFT code, HSE06 single point with band energies (34 atoms, 24 k-points, bands at 3 k-points): 5.1 min on 16 vCPUs (AMD EPYC).", "Our DFT code, r²SCAN single point with band energies (34 atoms, 54 k-points, bands at 4 k-points): 12 s on 16 vCPUs (AMD EPYC).", "Our DFT code, r²SCAN DFPT Γ-point phonons, permittivity and Born charges with their ground state (34 atoms, 48 k-points, further k-points of its own for the field's response): 2.9 min on 16 vCPUs (AMD EPYC).", "Our DFT code, r²SCAN DFPT Γ-point phonons with their ground state (34 atoms, 150 k-points): 6.1 min on 16 vCPUs (AMD EPYC).", "pydefect, finite-size charge corrections, 22 runs: 2 to 5 s each on 4 vCPUs, summing to 58 s.", "Its runs, timed or not, include those on the perfect crystal, and the semilocal search for the defect's structures."]}}